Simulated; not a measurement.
{"formula": "ZrSi2", "space_group": "Cmcm", "property": "relaxed structure and ground state", "method": {"name": "PBE", "program": "dft", "in_general": "The crystal is relaxed with density functional theory in a plane-wave PAW code, using PBE, a GGA functional, with spin. DFT starts from a learned potential's guess (PET-MAD or PET-OMat) where that lies near the starting structure, and from the starting structure too where the guess goes far. A few collinear magnetic orders are tried wherever a moment survives, and the relaxation keeps the starting symmetry unless such an order lowers it. All this is at 0 K, for perfectly ordered crystals, without zero-point energy, spin–orbit coupling, a Hubbard U or long-range dispersion forces."}, "structure": {"cell": {"a": 3.703, "b": 14.795, "c": 3.679}, "sites": [["Zr", "4c", 0, 0.1054, 0.25], ["Si", "4c", 0, 0.4469, 0.25], ["Si", "4c", 0, 0.7498, 0.25]], "relaxed_in": "PBE", "starting_structure": "a measured one from the Crystallography Open Database", "before_relaxation": {"space_group": "Cmcm", "cell": {"a": 3.706, "b": 14.735, "c": 3.672}, "sites": [["Zr", "4c", 0, 0.1054, 0.25], ["Si", "4c", 0, 0.4478, 0.25], ["Si", "4c", 0, 0.7504, 0.25]]}}, "values": {"volume_Å3_per_atom": 16.8, "density_g_per_cm3": 4.86, "formation_energy_eV_per_atom": -0.664, "band_gap_eV": 0.0, "magnetic_order": "none"}, "measured": ["Measured at an unlisted temperature: a = 3.706 Å, b = 14.735 Å and c = 3.672 Å (Zatorska et al., Journal of Alloys and Compounds 346, 154, 2002; COD 1532424). The relaxed volume is 0.5% larger. In the measured cell, the relaxed fractional coordinates put every atom within 0.02 Å of its measured place."], "notes_on_the_results": {"notes": ["Relaxed ZrSi₂: space group Cmcm, 6 atoms in the primitive cell, 16.80 Å³ per atom, 4.86 g/cm³", "Neighbours: Zr has 10 Si at 2.72 to 2.99 Å and 6 Zr (2 at 3.62, 2 at 3.68 and 2 at 3.70 Å). Si1 has 2 Si at 2.42 Å (99° apart) and 6 Zr (4 at 2.72 and 2 at 2.99 Å). Si2 has 4 Si at 2.61 Å and 4 Zr (2 at 2.82 and 2 at 2.83 Å).", "Formation energy: −0.664 eV per atom, from hcp Zr (space group P6_3/mmc) and Si (space group Fd-3m).", "Magnetism: no moments. No lower state came from starting with parallel spins.", "Band gap (PBE): none, so it is a metal. Its electrons could fill whole bands, but these overlap the next by at least 0.92 eV. The density of states at the Fermi level, averaged over about 0.1 eV, is 0.23 per eV per atom."]}, "run_times": {"this_calculation": ["PBE single point, 5 runs (6 atoms): from 2 s (320 k-points, light settings) to 10 s (320 k-points, spin-polarised, light settings) on 4 vCPUs, summing to 26 s.", "PBE relaxation (6 atoms, 384 k-points, 7 steps): 26 s on 4 vCPUs (Intel Xeon).", "PBE relaxation (6 atoms, 896 k-points, 4 steps): 14 s on 16 vCPUs (AMD EPYC).", "PBE single point with band energies (6 atoms, 448 k-points, bands at 351 k-points): 8 s on 4 vCPUs (AMD EPYC).", "Together these used 7.7 vCPU-minutes."]}}